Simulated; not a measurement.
{"material": "amorphous Ta₇₁Ge₅Te₂₄ oxide", "nominal_atomic_percent": {"Ge": 1.49, "O": 70.19, "Ta": 21.16, "Te": 7.15}, "how_its_cells_were_made": "The learned potential PET-MAD-S 1.6 cooled 6 melts of about 100 atoms (starting temperature 4200 to 4300 K) at 91 to 94 K/ps, with its pressure corrected to DFT's, to 45% of their starting temperature, and then to 300 K in a few ps. VASP, in r²SCAN+rVV10 without spin, then relaxed each glass's atoms and volume at 0 K. Springs kept the hot anions from pairing. So fast a quench leaves more disorder than a real glass has, and the composition may really crystallise or unmix.", "cell": "Number 1 of 6. One cell's values scatter about the glass's.", "atoms_in_the_cell": {"Ge": 1, "O": 71, "Ta": 22, "Te": 7}, "structure": {"method": "A learned potential's quench, last relaxed in r²SCAN+rVV10 by our DFT code.", "cubic_cell_side_angstrom": 11.159, "positions_angstrom": {"Ge": [[2.0, 10.56, 7.03]], "O": [[3.84, 3.79, 2.31], [6.3, 10.18, 2.18], [10.09, 0.7, 2.16], [9.79, 9.06, 8.88], [10.73, 4.06, 7.0], [2.3, 8.84, 6.55], [6.9, 6.69, 5.72], [8.23, 7.56, 0.44], [3.08, 5.51, 4.25], [7.49, 2.99, 4.13], [7.35, 1.56, 2.23], [10.03, 8.34, 4.65], [10.07, 1.07, 6.93], [4.85, 1.45, 1.7], [3.78, 8.08, 0.04], [6.42, 4.12, 1.59], [10.68, 6.63, 10.05], [1.69, 6.63, 6.18], [1.6, 3.33, 5.44], [4.27, 2.02, 4.07], [9.95, 0.44, 9.52], [1.38, 5.83, 2.14], [8.37, 10.79, 0.12], [10.09, 4.27, 9.59], [1.61, 5.55, 8.49], [3.59, 10.04, 1.69], [10.33, 2.48, 4.74], [3.94, 6.28, 9.06], [5.94, 6.25, 10.98], [4.34, 8.59, 8.27], [0.13, 9.79, 6.84], [7.85, 4.61, 10.72], [6.19, 7.79, 1.89], [4.76, 8.19, 4.54], [9.18, 5.43, 1.4], [4.04, 2.38, 8.79], [1.58, 8.22, 9.09], [2.64, 2.99, 10.97], [7.29, 5.93, 3.16], [3.4, 7.56, 2.62], [4.11, 6.77, 6.45], [1.41, 8.17, 4.26], [1.2, 2.37, 8.29], [9.73, 3.27, 2.47], [6.72, 4.11, 6.61], [0.39, 3.9, 0.59], [3.65, 0.72, 10.55], [10.55, 6.96, 7.2], [9.18, 2.12, 0.08], [10.99, 9.57, 0.31], [6.47, 7.15, 8.36], [3.02, 5.66, 0.34], [7.75, 11.12, 8.37], [1.43, 0.73, 6.03], [1.58, 3.31, 3.04], [4.42, 10.61, 3.95], [5.86, 1.34, 6.95], [6.28, 1.23, 10.3], [0.8, 1.05, 11.12], [8.8, 9.24, 2.42], [8.67, 0.02, 4.35], [6.05, 9.65, 6.57], [9.11, 4.91, 4.83], [3.71, 11.11, 6.83], [5.81, 4.11, 8.98], [3.93, 3.66, 6.22], [1.79, 10.95, 8.75], [8.66, 9.61, 6.35], [6.28, 9.09, 10.52], [8.05, 2.76, 8.71], [5.45, 4.29, 4.18]], "Ta": [[4.87, 9.05, 2.74], [2.0, 1.42, 9.73], [10.3, 0.19, 0.38], [3.17, 3.63, 4.33], [5.87, 2.89, 2.81], [8.8, 1.62, 3.34], [10.97, 5.4, 8.28], [7.3, 6.04, 1.23], [8.07, 1.2, 9.79], [9.5, 10.58, 7.64], [7.45, 9.23, 0.95], [7.19, 4.98, 4.8], [11.09, 8.39, 9.95], [0.39, 2.28, 6.53], [5.15, 7.62, 10.01], [5.23, 3.09, 7.33], [3.02, 7.28, 4.73], [9.73, 3.98, 0.33], [2.18, 4.19, 1.34], [0.32, 8.12, 5.91], [2.77, 7.12, 7.95], [5.76, 7.76, 6.77]], "Te": [[2.28, 7.24, 1.07], [5.26, 10.85, 7.83], [8.39, 9.26, 4.31], [3.47, 0.55, 2.75], [10.67, 4.19, 3.9], [4.69, 2.33, 10.71], [7.62, 4.63, 8.82]]}}, "density": {"method": "The volume that VASP's r²SCAN+rVV10 gave after the learned potential's quench.", "known_error": "It was 4% from the measured density (root mean square) in 45 oxide glasses and dense films.", "g_per_cm3": 7.27}, "thermal_conductivity": {"method": "Calculated by the harmonic theory of Allen and Feldman, in r²SCAN+rVV10 without spin, by our plane-wave PAW DFT code. That relaxed the cell's atoms again at its volume, to 0.003 eV/Å, and found its force constants by perturbation theory, at 500 eV and Γ. They were interpolated to 4×4×4 wavevectors, with the long-ranged forces of the Born charges. A mode's diffusivity sums its couplings to the others by the heat flux, and we gave that sum's delta function a Gaussian's standard deviation of 1.1 meV, which is four spacings of the lower half of the modes. The modes have Bose–Einstein statistics, and the structure is frozen at every temperature. Anharmonicity, the long free paths of sound waves, any electrons' heat and a film's interfaces are left out.", "known_error": "It usually reads low, and it failed its check on films. For about 55 bulk oxide glasses at room temperature, it gave a median 0.8 of the measured value, and 0.65 to 1.1 for eight in ten. About a quarter of those were measured as diffusivities, which we multiplied by our own heat capacities. For 19 oxide and nitride films the median was 0.8 too, but that range was 0.5 to 1.6, and it predicted the changes between one laboratory's films no better than assuming none. In–Zn and In–Ga–Zn oxides read 0.45 to 0.75, and no oxide of Hf or Zr could be checked. Other temperatures are nearly unchecked, and the cold values can be much lower still, as Si₃N₄'s was at 100 K.", "at_300_k_w_per_m_k": 0.617, "along_x_y_and_z_at_300_k_w_per_m_k": [0.617, 0.596, 0.639], "by_temperature_w_per_m_k": {"100 K": 0.316, "150 K": 0.426, "200 K": 0.509, "250 K": 0.571, "300 K": 0.617, "400 K": 0.678, "500 K": 0.713, "600 K": 0.735}}, "dielectric_response": {"method": "Perturbation theory in r²SCAN+rVV10 by our DFT code, on a shifted 2×2×2 mesh, with the ions' part from the harmonic modes at Γ. One soft mode can dominate that part in a cell.", "known_error": "These weren't themselves checked against measurements. In 356 oxide cells both constants were a median 2% above those of a method in VASP, whose static constant erred by about 25% against measured oxides. That one was 1.6 to 1.8 times too high for five of nine films with much La or Zr, and only 0.4 to 0.6 of the four highest measured constants, those of Nb₂O₅, SrTa₂O₆, LaLuO₃ and a bismuth borate.", "electronic_dielectric_constant": 4.49, "static_dielectric_constant": 21.1, "mean_born_charges_e": {"Ge": 4.01, "O": -2.43, "Ta": 6.2, "Te": 4.57}}, "run_times": ["r²SCAN+rVV10 relaxation, perturbation theory with a field and Allen–Feldman sums in our DFT code (101 atoms): 647 s on 16 vCPUs (AMD EPYC)."]}